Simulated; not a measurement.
{"formula": "InVCl4", "space_group": "C2/c", "property": "magnetic ground state among collinear orders", "method": {"name": "r²SCAN+U+rVV10 (U = 1 eV on V)", "program": "dft", "known_error": "On oxides and halides with a U in our tests, it told rightly whether a magnet has a net moment or is an antiferromagnet in 158 of 184, missed measured ordered moments by 0.3 μB on average, and gave an order to 10 of 11 that really have none. Its competing phases and elements may have used any of our builds. Put on one zero, their energies agreed within 0.13 meV per atom in nine of ten, but about one magnetic run in fifty ended in another state."}, "notes": ["The moments are spins alone, and a site's is that within a sphere whose radius is about 0.4 of its atom's shortest bond.", "In our tests on five chlorides and bromides, the gap in r²SCAN with a U was up to 1.5 eV too narrow."], "caution": "Some of these results are doubtful; see the notes after them.", "values": {"magnetic_order": "ferromagnetic", "kind_of_order_is_decided_in_this_method": false, "net_moment_μB_per_formula_unit": 2.0, "magnetisation_T": 0.15, "site_moments_μB": {"V": 1.77}, "list_of_orders": [{"order": "parallel spins", "energy_meV_per_magnetic_atom": 0}, {"order": "spins opposed in none of the V–V pairs at 3.57 Å and half at 6.16 Å", "energy_meV_per_magnetic_atom": 0.9}, {"order": "spins opposed in none of the V–V pairs at 3.57 Å and all at 6.16 Å", "energy_meV_per_magnetic_atom": 1.1}, {"order": "spins opposed in 1/4 of the V–V pairs at 3.57 Å and half at 6.16 Å", "energy_meV_per_magnetic_atom": 3.4}, {"order": "spins opposed in all of the V–V pairs at 3.57 Å and none at 6.16 Å", "energy_meV_per_magnetic_atom": 11.2}]}, "structure": {"cell": {"a": 8.959, "b": 12.908, "c": 6.075, "beta": 116.7}, "sites": [["In", "4e", 0, 0.1476, 0.25], ["V", "4e", 0, 0.573, 0.25], ["Cl", "8f", 0.1727, 0.4448, 0.1922], ["Cl", "8f", 0.1571, 0.2959, 0.687]], "relaxed_in": "r²SCAN+U+rVV10 (U = 1 eV on V)", "starting_structure": "a calculated one from the Alexandria database"}, "ground_state": {"method": "r²SCAN+U+rVV10", "program": "dft", "energy_above_hull_meV_per_atom": 136}, "notes_on_the_results": {"notes": ["By their coarse meshes of k-points, the list's energies can be several meV off.", "The crystal's relaxation moved far from the starting structure.", "The magnetic order is undecided, since the lowest states are too close to rank with confidence. One of them has opposed spins and no net moment, and the values are for another.", "This is the lowest state found from 16 collinear starts. The list's distances and energies, per V, are from rougher runs with fewer k-points, on the structure relaxed from parallel spins. With the full k-points, and relaxed only where that promised a gain, the best other state lies 0.9 meV per V higher. The gap depends on the order: in r²SCAN+U+rVV10 and on the same k-points, another state, with opposed spins and no net moment, has a gap that is 0.13 eV wider. The list leaves out further states, from +6.2 up.", "The electrons with a U may settle in several states, and this is the lowest that a search found in this cell."]}}